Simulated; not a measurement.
{"formula": "SrScPO", "space_group": "Pmc2_1", "property": "electronic permittivity and Born charges", "method": {"name": "HSE06 perturbation theory, with the ions held, on the structure from r²SCAN", "program": "dft", "known_error": "In our tests of HSE06 on 19 crystals without moments, the electronic permittivity was typically 2% from the measured one, and at worst 35% too low."}, "notes": ["The indices and the reflectance, at normal incidence, hold well below the gap and above the vibrations, and the polarisability is by Clausius and Mossotti's relation. A single permittivity is a mean over directions, and the single index and the reflectance follow from the mean electronic permittivity. The principal indices are listed lowest first, and the birefringence is their spread.", "Tensors have x along a and y in the plane of a and b, and a Born tensor is that of the atom at its site's listed position, with a row for each direction of the field.", "The structure's stability wasn't tested in HSE06.", "The remaining notes are on the crystal's structure and ground state.", "The gap in r²SCAN is typically 20 to 30% too narrow, by our tests."], "structure": {"cell": {"a": 4.506, "b": 6.892, "c": 6.12}, "sites": [["Sr", "2a", 0, 0.2145, 0], ["Sc", "2b", 0.5, 0.3797, 0.4102], ["P", "2a", 0, 0.231, 0.5066], ["O", "2b", 0.5, 0.3726, 0.0792]], "relaxed_in": "r²SCAN", "starting_structure": "a calculated one from the Open Quantum Materials Database"}, "values": {"electronic_permittivity": 5.18, "refractive_index": 2.27, "principal_refractive_indices": [2.174, 2.223, 2.421], "birefringence": 0.246, "reflectance_below_the_gap": 0.152, "electronic_polarisability_Å3_per_formula_unit": 13.2, "electronic_permittivity_tensor": [[5.86, 0, 0], [0, 4.73, 0], [0, 0, 4.94]], "born_charges_e": [{"site": "Sr", "mean": 2.3, "tensor": [[1.81, 0, 0], [0, 2.56, 0.13], [0, 0.16, 2.52]]}, {"site": "Sc", "mean": 3.05, "tensor": [[4.2, 0, 0], [0, 2.04, -0.18], [0, 0.23, 2.91]]}, {"site": "P", "mean": -2.85, "tensor": [[-3.84, 0, 0], [0, -2.35, 0.09], [0, 0.1, -2.37]]}, {"site": "O", "mean": -2.49, "tensor": [[-2.17, 0, 0], [0, -2.25, 0.56], [0, 0.86, -3.06]]}]}, "ground_state": {"method": "r²SCAN", "program": "dft", "energy_above_hull_meV_per_atom": 105, "magnetic_order": "none"}, "run_times": {"this_property": ["HSE06 single point (8 atoms, 24 k-points): 22 s on 16 vCPUs (Intel Xeon).", "HSE06 DFPT permittivity and Born charges with their ground state (8 atoms, 24 k-points, further k-points of its own for the field's response): 2.0 min on 16 vCPUs (Intel Xeon).", "Together these used 38 vCPU-minutes."]}}